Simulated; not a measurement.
{"formula": "BaThI6", "space_group": "Cc", "property": "electric field gradients and quadrupole couplings", "method": {"name": "r²SCAN+rVV10", "program": "dft", "known_error": "In our tests on 74 crystals, 83 quadrupole couplings of various elements lay typically 10% from the measured ones, and within 25% four times in five, though small ones can be far off."}, "notes": ["The gradients are for atoms at rest. Vzz is the tensor's principal value of largest size. A coupling is the size of eQVzz/h, for the isotope's tabulated quadrupole moment Q (Stone, IAEA, INDC(NDS)-0833, 2021). A site's number counts its element's sites in the structure's order.", "Spin–orbit coupling is left out, which can move the gradients at and beside Th and I. In our tests it moved some heavy elements' by next to nothing, and Bi's in Bi₂Se₃ by over half.", "We haven't compared a gradient at Th with measurement, so the known error doesn't cover it.", "The remaining notes are on the crystal's structure and ground state.", "The gap of a halide in r²SCAN+rVV10 is typically 25 to 35% too narrow, by our tests.", "With spin–orbit coupling a gap in r²SCAN+rVV10 is usually too narrow, so it needn't be nearer the real one than the gap without."], "caution": "The crystal's structure or ground state is in some doubt; see the notes after the results.", "values": {"sites": {"Ba": {"Vzz_1e21_V_per_m2": 4.7, "asymmetry": 0.65, "isotope": "137Ba", "quadrupole_coupling_size_MHz": 26.8, "highest_NQR_line_MHz": 14.3}, "Th": {"Vzz_1e21_V_per_m2": 7.82, "asymmetry": 0.78, "isotope": "229Th", "quadrupole_coupling_size_MHz": 588, "highest_NQR_line_MHz": 161}, "I1": {"Vzz_1e21_V_per_m2": -13.9, "asymmetry": 0.51, "Vzz_axis": "at 89° to its shortest bond (to Th)", "isotope": "127I", "quadrupole_coupling_size_MHz": 231, "highest_NQR_line_MHz": 66.4}, "I2": {"Vzz_1e21_V_per_m2": -12.9, "asymmetry": 0.57, "Vzz_axis": "at 89° to its shortest bond (to Th)", "isotope": "127I", "quadrupole_coupling_size_MHz": 214, "highest_NQR_line_MHz": 60.8}, "I3": {"Vzz_1e21_V_per_m2": -12.7, "asymmetry": 0.75, "Vzz_axis": "at 87° to its shortest bond (to Th)", "isotope": "127I", "quadrupole_coupling_size_MHz": 212, "highest_NQR_line_MHz": 58.4}, "I4": {"Vzz_1e21_V_per_m2": -14.7, "asymmetry": 0.67, "Vzz_axis": "at 88° to its shortest bond (to Th)", "isotope": "127I", "quadrupole_coupling_size_MHz": 244, "highest_NQR_line_MHz": 68.1}, "I5": {"Vzz_1e21_V_per_m2": -11.1, "asymmetry": 0.52, "Vzz_axis": "at 87° to its shortest bond (to Th)", "isotope": "127I", "quadrupole_coupling_size_MHz": 185, "highest_NQR_line_MHz": 52.9}, "I6": {"Vzz_1e21_V_per_m2": -11.7, "asymmetry": 0.35, "Vzz_axis": "at 87° to its shortest bond (to Th)", "isotope": "127I", "quadrupole_coupling_size_MHz": 195, "highest_NQR_line_MHz": 57.1}}}, "structure": {"cell": {"a": 8.265, "b": 14.011, "c": 13.59, "beta": 101.96}, "sites": [["Ba", "4a", 0, 0.0819, 0], ["Th", "4a", 0.0235, 0.4174, 0.0707], ["I", "4a", 0.0798, 0.4138, 0.4362], ["I", "4a", 0.1756, 0.2875, 0.9293], ["I", "4a", 0.1837, 0.1174, 0.4329], ["I", "4a", 0.3781, 0.441, 0.2023], ["I", "4a", 0.3631, 0.0671, 0.1819], ["I", "4a", 0.4362, 0.256, 0.6843]], "relaxed_in": "r²SCAN+rVV10", "starting_structure": "a guess, made by putting other elements into another crystal's structure, and relaxing or resizing it with learned potentials"}, "ground_state": {"method": "r²SCAN+rVV10", "program": "dft", "energy_above_hull_meV_per_atom": 52, "magnetic_order": "none"}, "notes_on_the_results": {"notes": ["By Löwdin's projections, I1's p orbital along the axis of Vzz holds 1.84 electrons, and the two across it 1.72 each on average; I2's p orbital along the axis of Vzz holds 1.84 electrons, and the two across it 1.73 each on average; I4's p orbital along the axis of Vzz holds 1.85 electrons, and the two across it 1.74 each on average. These counts move charge from anions to cations, so they compare only between sites with like neighbours, and to about 0.03 electron. In our tests an imbalance of under 0.2 electron followed the gradient poorly.", "The remaining notes are on the crystal's structure and ground state.", "The crystal's relaxation moved far from the starting structure.", "The crystal's strongest bonds, judged by their lengths, formed layers before its relaxation, and now form a three-dimensional network."]}, "run_times": {"this_property": ["r²SCAN+rVV10 single point with electric field gradients (16 atoms, 63 k-points): 51 s on 16 vCPUs (Intel Xeon).", "r²SCAN+rVV10 single point (16 atoms, 63 k-points): 65 s on 16 vCPUs (Intel Xeon).", "Together these used 31 vCPU-minutes."]}}